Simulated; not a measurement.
{"formula": "Fr4K2BiSb", "space_group": "P-6m2", "property": "Mössbauer parameters", "of": {"nucleus": "121Sb"}, "method": {"name": "r²SCAN+rVV10", "program": "dft", "known_error": "In our tests its isomer shifts missed 16 measured ones by 0.5 mm/s on average, and its quadrupole couplings missed 83 measured ones of various elements, three of them Sb's, by 10% in the median."}, "notes": ["The parameters are for atoms at rest. Velocities are for the γ ray of 37.13 keV. The coupling is eQVzz, for the ground level's tabulated quadrupole moment Q of −543 mb (Stone, IAEA, INDC(NDS)-0833, 2021).", "The isomer shift is against InSb, from the density at the nucleus by a straight line that is fitted to the measured shifts of 16 sites. In our tests that line put InSb itself at +0.47 mm/s, and not at zero. How well it ranks similar crystals hasn't been tested.", "Spin–orbit coupling is left out, which can move the gradients at and beside Bi and Sb. In our tests it moved some heavy elements' by next to nothing, and Bi's in Bi₂Se₃ by over half.", "The remaining notes are on the crystal's structure and ground state.", "Nearly all the compounds of Fr from which the hull is built are copies of like elements' compounds, so a missing competing phase is likelier than usual.", "Without spin–orbit coupling, the gap in r²SCAN+rVV10 of a compound of Pb, Bi or Po can be far wider than the real one, as it is in PbTe and Bi₂Te₃.", "With spin–orbit coupling a gap in r²SCAN+rVV10 is usually too narrow, so it needn't be nearer the real one than the gap without."], "structure": {"cell": {"a": 6.267, "c": 12.349}, "sites": [["Fr", "2g", 0, 0, 0.3365], ["Fr", "2h", "1/3", "2/3", 0.1672], ["K", "1e", "2/3", "1/3", 0], ["K", "1f", "2/3", "1/3", 0.5], ["Bi", "1a", 0, 0, 0], ["Sb", "1d", "1/3", "2/3", 0.5]], "relaxed_in": "r²SCAN+rVV10", "starting_structure": "a guess, made by putting other elements into another crystal's structure, with its cell estimated from like compounds, by learned potentials and a fit to DFT's volumes"}, "values": {"sites": {"Sb": {"isomer_shift_mm_per_s": 0.66, "quadrupole_coupling_mm_per_s": -0.91, "Vzz_1e21_V_per_m2": 2.08, "asymmetry": 0, "Vzz_axis": "along c"}}}, "ground_state": {"method": "r²SCAN+rVV10", "program": "dft", "energy_above_hull_meV_per_atom": 8, "magnetic_order": "none"}, "notes_on_the_results": {"notes": ["By Löwdin's projections, Sb's valence shell holds 1.82 s and 4.72 p electrons, of which the p orbital along the axis of Vzz holds 1.57 electrons, and the two across it 1.58 each on average. These counts move charge from anions to cations, so they compare only between sites with like neighbours, and to about 0.03 electron. In our tests an imbalance of under 0.2 electron followed the gradient poorly. In a few test crystals an s electron was worth about −19 mm/s of shift, and a p electron +1.", "The remaining notes are on the crystal's structure and ground state.", "Spin–orbit coupling takes the ground state's density of states at the Fermi level from 0.00 to 0.53 per eV per atom."]}, "run_times": {"this_property": ["r²SCAN+rVV10 single point with electric field gradients (8 atoms, 108 k-points): 49 s on 4 vCPUs (Intel Xeon).", "r²SCAN+rVV10 single point (8 atoms, 108 k-points): 51 s on 4 vCPUs (Intel Xeon).", "Together these used 6.7 vCPU-minutes."]}}